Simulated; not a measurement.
{"formula": "FePd3Pt2", "space_group": "Cmmm", "property": "relaxed structure and formation energy", "method": {"name": "r²SCAN", "program": "dft", "known_error": "On magnetic metals in our tests, it missed measured formation enthalpies by 0.08 eV per atom and volumes by 2% on average. Its competing phases and elements may have used one too. Put on one zero, their energies agreed within 0.13 meV per atom in nine of ten, but about one magnetic run in fifty ended in another state."}, "notes": ["A learned potential took the relaxation's first steps, and DFT finished it. No distortion of lower symmetry was looked for, except any that an order of spins or orbitals brings, so the crystal may be unstable against one.", "The values with spin–orbit coupling rest on a further run, with no atom moved and the spins started along c. All the others leave it out.", "The hull is built from a list of measured and predicted phases of these elements, in the same method. Most of those were relaxed by a learned potential and then loosely by DFT, which in a few left the potential's cell as it was.", "In our tests the cohesive energies of 22 transition metals missed by 0.4 eV per atom on average, and a compound carries its elements' errors in proportion.", "The states at the Fermi level are averaged over about 0.1 eV.", "A label such as Pd1 counts that element's sites, in the structure's order.", "The formation energy is relative to ferromagnetic bcc Fe, fcc Pd (ferromagnetic in r²SCAN, unlike the real metal; the moments lower that metal by about 10 meV per Pd atom) and fcc Pt.", "Our list of phases has no other structure of this formula, so none was compared.", "r²SCAN puts the magnetic metals Cr, Fe and Co too low in energy beside many of their compounds, so one that has been made can seem unstable, most of all where that element is among its competing phases. In our tests, the formation energies of CoSb, Co₂P, Zr₂Co, HfCo₂, FeGe, FeSi and Cr₃Si lay about 0.1 to 0.2 eV per atom above measured ones, but those of Pt's alloys with Cr or Fe (CrPt₃, FePt, FePt₃ and Fe₃Pt) lay about as far below.", "r²SCAN can give a metal moments that are too large, or that the real one lacks, and can choose the wrong order."], "values": {"formation_energy_eV_per_atom": -0.187, "energy_above_hull_meV_per_atom": 0, "cohesive_energy_eV_per_atom": 4.91, "band_gap_eV": 0.0, "states_at_fermi_level_per_eV_per_atom": 0.71, "unenhanced_sommerfeld_coefficient_mJ_per_K2_per_mol_of_atoms": 1.66, "density_g_per_cm3": 14.45, "volume_Å3_per_atom": 14.66, "magnetic_order": "ferromagnetic", "kind_of_order_is_decided_in_this_method": true, "net_moment_μB_per_formula_unit": 5.0, "formation_energy_with_spin_orbit_eV_per_atom": -0.18, "band_gap_with_spin_orbit_eV": 0.0, "states_at_fermi_level_with_spin_orbit_per_eV_per_atom": 0.72, "dimensions_of_bonding": 3, "is_polar": false, "nearest_neighbours_Å": {"Fe–Pd": 2.7, "Pd–Pd": 2.71, "Pd–Pt": 2.71}, "neighbours": {"Fe": "8 Pd (4 at 2.70 and 4 at 2.76 Å) and 4 Pt at 2.72 Å [cuboctahedron]", "Pd1": "4 Pd at 2.71 Å, 4 Pt at 2.71 Å and 4 Fe at 2.76 Å [cuboctahedron]", "Pd2": "2 Fe at 2.70 Å, 4 Pd (2 at 2.71 and 2 at 2.82 Å) and 6 Pt (4 at 2.76 and 2 at 2.81 Å) [cuboctahedron]", "Pt": "8 Pd (2 at 2.71, 4 at 2.76 and 2 at 2.81 Å), 2 Fe at 2.72 Å and 2 Pt at 2.79 Å [cuboctahedron]"}, "shortest_distances_of_other_pairs_Å": {"Fe–Fe": 3.89}, "lowest_mixture_of_other_formulas": [{"formula": "FePd8", "space_group": "I4/mmm", "share_of_atoms": 0.45, "formation_energy_eV_per_atom": -0.104, "structure_is_from": "OQMD"}, {"formula": "FePt3", "space_group": "Pm-3m", "share_of_atoms": 0.4, "formation_energy_eV_per_atom": -0.297, "structure_is_from": "the Materials Project"}, {"formula": "FePd6Pt2", "space_group": "P4_2/mnm", "share_of_atoms": 0.15, "formation_energy_eV_per_atom": -0.135, "structure_is_by_analogy": true}], "energy_above_that_mixture_meV_per_atom": -1}, "structure": {"cell": {"a": 3.889, "b": 11.56, "c": 3.912}, "sites": [["Fe", "2a", 0, 0, 0], ["Pd", "2c", 0.5, 0, 0.5], ["Pd", "4i", 0, 0.338, 0], ["Pt", "4j", 0, 0.1633, 0.5]], "relaxed_in": "r²SCAN", "before_relaxation": {"source": "a guess, made by putting other elements into another crystal's structure, and relaxing or resizing it with learned potentials", "space_group": "Cmmm", "cell": {"a": 3.897, "b": 11.599, "c": 3.904}, "sites": [["Fe", "2a", 0, 0, 0], ["Pd", "2c", 0.5, 0, 0.5], ["Pd", "4i", 0, 0.3383, 0], ["Pt", "4j", 0, 0.1636, 0.5]]}}, "notes_on_the_results": {"notes": ["The relaxed crystal is itself among the listed phases, one built by analogy with a form of Pd₃Pt₂Sb."]}, "run_times": {"relaxation_and_ground_state": ["The learned potential PET-OMat, first guess at the structure, which DFT may not use (6 atoms): 8 s on 4 vCPUs (AMD EPYC).", "r²SCAN single point, 9 runs: from 6 s (6 atoms, 120 k-points, spin-polarised) to 34 s (12 atoms, 240 k-points, spin-polarised, light settings) on 4 vCPUs (AMD EPYC), summing to 2.9 min.", "r²SCAN single point, 7 runs (spin-polarised): from 13 s (12 atoms, 300 k-points, light settings) to 52 s (24 atoms, 320 k-points) on 16 vCPUs (AMD EPYC), summing to 2.4 min.", "r²SCAN relaxation, 4 runs (spin-polarised): from 12 s (6 atoms, 400 k-points, 5 steps) to 67 s (24 atoms, 320 k-points, 4 steps) on 16 vCPUs (AMD EPYC), summing to 2.0 min.", "r²SCAN single point (6 atoms, 480 k-points, spin-polarised, light settings): 50 s on 4 vCPUs (AMD EPYC).", "r²SCAN single point with band energies (6 atoms, 1,280 k-points, bands at 375 k-points, spin-polarised): 19 s on 16 vCPUs (AMD EPYC).", "r²SCAN single point with density of states (6 atoms, 288 k-points, 2,304-point k-mesh for the density of states, spin-polarised): 10 s on 16 vCPUs (AMD EPYC).", "r²SCAN+SOC single point with density of states (6 atoms, 288 k-points, 2,304-point k-mesh for the density of states): 81 s on 16 vCPUs (AMD EPYC).", "Together these used 1.9 vCPU-hours."]}}